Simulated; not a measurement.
{"formula": "LaOF", "space_group": "F-43m", "property": "orbital make-up of the electronic states", "method": {"name": "r²SCAN, with Löwdin's projections of the states", "program": "our DFT code", "known_error": "In our tests on 61 crystals, our DFT code and VASP agreed within 0.05 eV on a centre and 1 point on a share nine times in ten, but another choice of orbitals often changes a share by 10 to 60% of itself, and typically moves a centre by 0.1 eV, or by 0.3 for an early metal's d and 0.7 for a metal's p."}, "notes": ["Our DFT code projects the states on free atoms' orbitals, made orthogonal by Löwdin's method, and our own script averages over energy, so counts and shares are approximate.", "A shell's centre is the mean energy of the middle 80% of its filled states, over all its element's atoms, and its marks are the means around their 10% and 90% points. Its count includes its share of the bonds, so a formally empty shell has one too.", "What a shell has below the lowest energy that is counted, as in the 2s bands of N, O and F, is left out, so its count can be short.", "Energies are from the valence-band top, and states are counted down to −12 eV. A shell may have gaps between its marks, so its centre is a mean and needn't be a level. Weight in a distant band can pull a mark far out, and the centre too.", "The shares of the highest filled and the lowest empty state are means over any states that are degenerate with them. Those within 0.3 eV can differ, since a flatter band nearby can outweigh that state.", "The rest of the states lies in shells that aren't named, such as most elements' outer s, or in no orbital, as between the atoms. Most metals' empty p shells aren't projected on, so their neighbours' counts and shares take in part of that weight.", "The d shell of La is wide enough to take in part of the neighbours' states, so its weight in the filled states can be too high.", "The f shell of La is empty in the free atom, so its count is mixed in from other states, and its weight in the filled states depends much on the projection.", "r²SCAN puts the empty f levels of La too low, so their share of the lowest empty states can be too high.", "The remaining notes are on the crystal's structure and ground state.", "The gap in r²SCAN is typically 20 to 30% too narrow, by our tests."], "caution": "The crystal's structure or ground state is in some doubt; see the notes after the results.", "structure": {"cell": {"a": 5.744}, "sites": [["La", "4a", 0, 0, 0], ["O", "4c", 0.25, 0.25, 0.25], ["F", "4d", 0.75, 0.75, 0.75]], "relaxed_in": "r²SCAN", "starting_structure": "a calculated one from the Materials Project"}, "values": {"filled_shells": {"La 5d": {"electrons_per_atom": 1.0, "centre_eV": -2.03, "lower_mark_eV": -4.4, "upper_mark_eV": -0.2}, "La 4f": {"electrons_per_atom": 0.2, "centre_eV": -1.09, "lower_mark_eV": -4.2, "upper_mark_eV": -0.1}, "O 2p": {"electrons_per_atom": 4.8, "centre_eV": -0.43, "lower_mark_eV": -0.9, "upper_mark_eV": -0.1}, "F 2p": {"electrons_per_atom": 5.4, "centre_eV": -4.1, "lower_mark_eV": -4.4, "upper_mark_eV": -3.3}}, "shares_within_0.3_eV_of_the_valence_band_top_percent": {"O 2p": 83, "La 5d": 7, "F 2p": 3, "La 4f": 2, "the rest": 5}, "shares_within_0.3_eV_of_the_conduction_band_bottom_percent": {"La 4f": 57, "La 5d": 34, "O 2p": 5, "F 2p": 2, "the rest": 3}, "shares_of_the_highest_filled_state_percent": {"O 2p": 87, "La 5d": 6, "La 4f": 2, "the rest": 4}, "shares_of_the_lowest_empty_state_percent": {"La 4f": 49, "La 5d": 40, "O 2p": 8, "F 2p": 2, "the rest": 1}}, "ground_state": {"method": "r²SCAN", "program": "our DFT code", "energy_above_hull_meV_per_atom": 49, "magnetic_order": "none"}, "notes_on_the_results": {"notes": ["The remaining notes are on the crystal's structure and ground state.", "The crystal lies 49 meV per atom above another structure of this formula, one from the Materials Project in space group P4/nmm."]}, "run_times": {"this_property": ["Our DFT code, r²SCAN single point with density of states (3 atoms, 8×8×8 k-mesh, 17×17×17 k-mesh for the density of states): 8 s on 4 vCPUs (Intel Xeon)."]}}